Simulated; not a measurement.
{"formula": "RuSi4P4", "space_group": "P1", "property": "point defect", "of": {"defect": "O on P's site", "site": ["P", "1a", 0.7677, 0.6447, 0.5643]}, "method": {"name": "r²SCAN supercell at one k-point, searched from several starting structures in PBEsol, corrected for its size, and set against HSE06's band edges", "program": "VASP 6.6.1, with our DFT code for the band edges and the permittivity, and pydefect 0.10.1 for the correction", "known_error": "Twenty donors' levels were 0.15 eV from measured ones on average, but the seven deeper than 0.1 eV were 0.4 off and the worst 1.4; formation energies were 0.5 eV off for Schottky and Frenkel pairs, nearly all in halides, and a like calculation of neutral oxygen vacancies was 0.8 eV off."}, "notes": ["O₂ is taken as no richer than at 1000 K and 1 bar, and all else is at 0 K.", "Only the nearest neighbours are listed, so longer bonds may be left out.", "The remaining notes are on the crystal's structure and ground state.", "The gap in r²SCAN is typically 20 to 30% too narrow, by our tests."], "structure": {"cell": {"a": 4.952, "b": 5.652, "c": 6.181, "alpha": 85.5, "beta": 68.24, "gamma": 70.65}, "sites": [["Ru", "1a", 0, 0, 0], ["Si", "1a", 0.2375, 0.3455, 0.4333], ["Si", "1a", 0.3599, 0.5967, 0.8812], ["Si", "1a", 0.6713, 0.777, 0.2267], ["Si", "1a", 0.845, 0.974, 0.6902], ["P", "1a", 0.1609, 0.0181, 0.3199], ["P", "1a", 0.3425, 0.2297, 0.7592], ["P", "1a", 0.6209, 0.4132, 0.1237], ["P", "1a", 0.7677, 0.6447, 0.5643]], "relaxed_in": "r²SCAN", "starting_structure": "a calculated one from the Materials Project"}, "values": {"host_band_gap_eV": 2.24, "stable_charges": [1, -1], "further_charges_may_be_stable": true, "transition_levels": [{"charges": "+1/-1", "above_valence_band_eV": 1.51, "below_conduction_band_eV": 0.73}], "formation_energy_with_fermi_level_at_valence_band_top_eV": {"+1": 1.53, "0": 3.07, "-1": 4.55, "-2": 6.82, "-3": 9.32}, "formation_energy_with_fermi_level_in_mid_gap_eV": 2.65, "growth_for_these_energies": {"favours_the_defect": "most", "chemical_potentials_from_elements_at_0_K_eV": {"O": -4.42, "P": -0.39}, "in_equilibrium_with": ["solid RuSi₂ from the Materials Project", "solid SiO₂ from the Materials Project"]}, "capture_of_a_carrier": {"charge_before": -1, "captures": "hole", "zero_phonon_line_eV": 1.48, "relaxation_energy_eV": 0.87, "mean_phonon_energy_meV": 14, "huang_rhys_factor": 62.5, "classical_barrier_to_nonradiative_capture_eV": 0.11, "emission_peak_if_radiative_eV": 0.61, "emission_width_at_300_K_eV": 0.5}}, "ground_state": {"method": "r²SCAN", "program": "our DFT code", "energy_above_hull_meV_per_atom": 0, "magnetic_order": "none"}, "notes_on_the_results": {"notes": ["Charges from +1 to −3 were calculated, in a supercell of 54 atoms whose images lie 9.6 Å apart. There, at one mean-value k-point, away from Γ, VASP relaxed 21 defect structures with PBEsol, and then, with r²SCAN, the best at each charge that the defect held. A relaxation stops, often at its first step in the second functional, once it is predicted to gain under 4 meV more in the first or 8 meV in the second, and that gain is counted. One that runs out of steps may have up to 50 meV left. The size correction (after Kumagai and Oba) uses a static permittivity of 15.4 to 17.8 by axis. Of three sites it is on the one that is lowest at a charge of +1, by 0.18 and 0.20 eV in PBEsol. Its other charges were started only there, and on another site its levels may differ. Of the four sites that P has, only three were calculated.", "Aligned by the mean electrostatic potential, HSE06's valence-band top lies 0.46 eV below r²SCAN's, and its conduction-band bottom 0.12 eV above r²SCAN's, whose gap is 1.66 eV with the supercell's settings. Unless it is said below, a deep level stays put while those edges move, so its depth changes by that edge's shift.", "The level (+1/−1) takes more than one electron at once, but there the charge 0 lies 0.03 eV higher, so near that a negative U isn't shown.", "At a charge of +1, it has 2 Si at 1.70 to 1.75 Å, where P had 4 Si at 2.27 to 2.32 Å (of which 2 Si are now 2.88 to 3.09 Å away), and lies 0.6 Å off the site. At a charge of −1, it has 3 Si at 1.73 to 2.37 Å, where P had 4 Si at 2.27 to 2.32 Å (of which 1 Si is now 2.97 Å away), and lies 0.8 Å off the site.", "At a charge of −3 it or the atoms near it can rearrange, but the best such structure that was found misses being stable by 0.29 eV where it comes nearest: it has 2 Si at 1.67 to 1.70 Å, where P had 4 Si at 2.27 to 2.32 Å (of which 2 Si are now 2.84 Å away), and lies 1.1 Å off the site.", "At a charge of −1 the defect can capture a hole from the valence-band top, which frees 1.48 eV. The atoms then move, by 6.4 amu^½ Å in mass-weighted distance, and give 0.87 eV to phonons, so the emission peaks at 0.61 eV. Of that relaxation, 0.02 eV is the correction for the cell's size, mostly for the ions' polarisation beyond it. The motion and its forces are only those within the cell. By the forces that set off that motion, the phonons' mean energy is 14 meV, and so the Huang–Rhys factor is 62. That makes the band 0.26 eV wide at half its height in the cold, and 0.50 eV at 300 K. The two states' parabolas cross 0.11 eV up, which is the classical barrier to capture without light. Any error in HSE06's gap passes into these energies. This capture is at the level (0/−1), 1.48 eV above the valence-band top and 0.76 eV below the conduction-band bottom. That isn't among the levels above, since the state at a charge of 0 misses being stable by 0.03 eV where it comes nearest. In that state, with one unpaired electron and 63% of the atoms' spin on two Si and two Ru, it has 2 Si at 1.70 to 1.74 Å, where P had 4 Si at 2.27 to 2.32 Å (of which 2 Si are now 2.87 to 2.97 Å away), and lies 0.7 Å off the site. Stiff modes rule the phonons' mean energy, so the Huang–Rhys factor is a lower bound. In our tests in GaN, this method's emission peaks were 0.15 to 0.9 eV too low."]}, "run_times": {"this_property": ["Our DFT code, r²SCAN single point (9 atoms, 75 k-points): 9 s on 4 vCPUs (AMD EPYC).", "Our DFT code, HSE06 single point with band energies (9 atoms, 75 k-points, bands at 9 k-points): 2.1 min on 16 vCPUs (AMD EPYC).", "Our DFT code, r²SCAN single point with band energies (9 atoms, 150 k-points, bands at 4 k-points): 15 s on 4 vCPUs (AMD EPYC).", "Our DFT code, r²SCAN DFPT Γ-point phonons, permittivity and Born charges with their ground state (9 atoms, 120 k-points, further k-points of its own for the field's response): 59 s on 16 vCPUs (AMD EPYC).", "pydefect, finite-size charge corrections, 23 runs: 2 to 3 s each on 4 vCPUs (Intel Xeon), summing to 47 s.", "Its runs, timed or not, include those on the perfect crystal, and any on an element, but not those behind its hull of competing phases."]}}